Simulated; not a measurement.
{"formula": "WAl4", "space_group": "Cm", "property": "relaxed structure and ground state", "method": {"name": "PBEsol", "program": "VASP 6.6.1", "in_general": "The crystal is relaxed with density functional theory in VASP, a plane-wave PAW code, using PBEsol, a GGA functional, with spin. DFT starts from a learned potential's guess (PET-MAD or PET-OMat) where that lies near the starting structure, and from the starting structure too where the guess goes far. A few collinear magnetic orders are tried wherever a moment survives, and the relaxation keeps the starting symmetry unless such an order lowers it. All this is at 0 K, for perfectly ordered crystals, without zero-point energy, spin–orbit coupling, a Hubbard U or long-range dispersion forces. VASP gives the energies, forces and stresses, and our own optimiser moves the atoms and the cell, with the stress corrected for the finite cutoff."}, "structure": {"cell": {"a": 5.243, "b": 17.683, "c": 5.203, "beta": 99.95}, "sites": [["W", "2a", 0, 0, 0], ["W", "4b", 0.1624, 0.3635, 0.664], ["Al", "2a", 0.4871, 0, 0.8412], ["Al", "2a", 0.8457, 0, 0.4807], ["Al", "4b", 0.1764, 0.1183, 0.7771], ["Al", "4b", 0.3044, 0.2346, 0.4128], ["Al", "4b", 0.3126, 0.376, 0.1871], ["Al", "4b", 0.334, 0.0771, 0.3047], ["Al", "4b", 0.4686, 0.2497, 0.9228]], "relaxed_in": "PBEsol", "starting_structure": "a calculated one from the Materials Project", "before_relaxation": {"space_group": "Cm", "cell": {"a": 5.238, "b": 17.684, "c": 5.199, "beta": 99.7}, "sites": [["W", "2a", 0, 0, 0], ["W", "4b", 0.1607, 0.3634, 0.6632], ["Al", "2a", 0.486, 0, 0.8409], ["Al", "2a", 0.8436, 0, 0.4792], ["Al", "4b", 0.1753, 0.1183, 0.7773], ["Al", "4b", 0.2987, 0.2342, 0.4128], ["Al", "4b", 0.3148, 0.3754, 0.1868], ["Al", "4b", 0.3345, 0.077, 0.3039], ["Al", "4b", 0.4672, 0.2497, 0.9216]]}}, "values": {"volume_Å3_per_atom": 15.84, "density_g_per_cm3": 6.12, "formation_energy_eV_per_atom": -0.142, "band_gap_eV": 0.0, "magnetic_order": "none"}, "notes_on_the_results": {"notes": ["Relaxed WAl₄: space group Cm, 15 atoms in the primitive cell, 15.84 Å³ per atom, 6.12 g/cm³", "Neighbours: W1 has 10 Al at 2.55 to 2.82 Å and 2 W at 3.31 Å. W2 has 11 Al at 2.54 to 2.82 Å and 1 W at 3.31 Å. Al1 and Al2 have 9 Al at 2.64 to 3.17 Å and 4 W at 2.67 to 2.82 Å. Al3 has 3 W (1 at 2.64, 1 at 2.68 and 1 at 2.73 Å) and 8 Al at 2.64 to 3.10 Å. Al4 has 9 Al at 2.66 to 3.29 Å and 2 W at 2.72 and 2.79 Å. Al5 has 3 W (1 at 2.66, 1 at 2.71 and 1 at 2.74 Å) and 10 Al at 2.66 to 3.32 Å. Al6 has 2 W at 2.54 and 2.55 Å and 10 Al at 2.73 to 3.17 Å [distorted icosahedron]. Al7 has 9 Al at 2.62 to 3.04 Å and 2 W at 2.71 and 2.77 Å.", "Formation energy: −0.142 eV per atom, from bcc W (space group Im-3m) and fcc Al (space group Fm-3m).", "Magnetism: no moments survive from a start with parallel spins.", "Band gap (PBEsol): none, so it is a metal. The density of states at the Fermi level, averaged over about 0.1 eV, is 0.37 per eV per atom."]}, "run_times": {"this_calculation": ["VASP, PBEsol single point, 2 runs (15 atoms): 25 s (20 k-points, spin-polarised, light settings) and 55 s (224 k-points) on 32 vCPUs.", "The learned potential PET-OMat, finite-difference Hessian to precondition DFT's relaxation (15 atoms): 15 s on 4 vCPUs (AMD EPYC).", "VASP, PBEsol relaxation (15 atoms, 108 k-points, 6 steps): 2.4 min on 32 vCPUs (AMD EPYC).", "VASP, PBEsol single point with band energies (15 atoms, 224 k-points, bands at 172 k-points): 2.1 min on 32 vCPUs (AMD EPYC).", "Together these used 3.1 vCPU-hours."]}}